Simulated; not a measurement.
{"formula": "LuGaO3", "space_group": "Pnma", "property": "relaxed structure and formation energy", "method": {"name": "r²SCAN", "program": "dft", "known_error": "On oxides and halides in our tests, it missed measured formation enthalpies by 0.07 eV per atom and volumes by 1% on average. Its competing phases and elements may have used any of our builds. Put on one zero, their energies agreed within 0.13 meV per atom in nine of ten, but about one magnetic run in fifty ended in another state."}, "notes": ["A learned potential took the relaxation's first steps, and DFT finished it. No distortion of lower symmetry was looked for, except any that an order of spins or orbitals brings, so the crystal may be unstable against one.", "The hull is built from a list of measured and predicted phases of these elements, in the same method. Most of those were relaxed by a learned potential and then loosely by DFT, which in a few left the potential's cell as it was.", "A label such as O1 counts that element's sites, in the structure's order.", "The formation energy is relative to hcp Lu (ferromagnetic in r²SCAN, unlike the real metal; the moments lower that metal by about 25 meV per Lu atom), α-Ga and O₂ molecules.", "The relaxed crystal is itself among the listed phases, one from the Materials Project.", "The gap in r²SCAN is typically 20 to 30% too narrow, by our tests."], "values": {"formation_energy_eV_per_atom": -2.969, "energy_above_hull_meV_per_atom": 35, "cohesive_energy_eV_per_atom": 6.11, "band_gap_eV": 4.71, "gap_is_direct": true, "least_direct_gap_eV": 4.71, "density_g_per_cm3": 9.12, "volume_Å3_per_atom": 10.66, "magnetic_order": "none", "dimensions_of_bonding": 3, "is_polar": false, "nearest_neighbours_Å": {"Ga–O": 1.97, "Lu–O": 2.18}, "neighbours": {"Lu": "8 O at 2.18 to 2.65 Å [1 more O at 3.15 Å]", "Ga": "6 O (2 at 1.97, 2 at 1.98 and 2 at 2.00 Å) [GaO₆ octahedron]", "O1": "2 Ga at 1.98 Å and 2 Lu at 2.18 and 2.24 Å", "O2": "2 Ga at 1.97 and 2.00 Å (144° apart) and 3 Lu (1 at 2.22, 1 at 2.44 and 1 at 2.65 Å)"}, "shortest_distances_of_other_pairs_Å": {"Lu–Ga": 3.01, "Lu–Lu": 3.63, "Ga–Ga": 3.75}, "lowest_mixture_of_other_formulas": [{"formula": "Lu3Ga5O12", "space_group": "Ia-3d", "share_of_atoms": 0.8, "formation_energy_eV_per_atom": -2.79, "structure_is_from": "the Materials Project"}, {"formula": "Lu2O3", "space_group": "Ia-3", "share_of_atoms": 0.2, "formation_energy_eV_per_atom": -3.86, "structure_is_from": "the Materials Project"}], "energy_above_that_mixture_meV_per_atom": 35}, "measured": ["Measured on LuGaO3 (phase not stated): density 8.8 g/cm³."], "structure": {"cell": {"a": 5.498, "b": 7.494, "c": 5.176}, "sites": [["Lu", "4c", 0.0712, 0.25, 0.4793], ["Ga", "4a", 0, 0, 0], ["O", "4c", 0.4581, 0.25, 0.6173], ["O", "8d", 0.1938, 0.5594, 0.6911]], "relaxed_in": "r²SCAN", "before_relaxation": {"source": "a calculated one from the Open Quantum Materials Database", "space_group": "Pnma", "cell": {"a": 5.507, "b": 7.477, "c": 5.172}, "sites": [["Lu", "4c", 0.0725, 0.25, 0.4787], ["Ga", "4a", 0, 0, 0], ["O", "4c", 0.4534, 0.25, 0.6234], ["O", "8d", 0.1922, 0.5618, 0.6889]]}}, "notes_on_the_results": {"notes": ["Through its 8 O, Lu shares faces with 2 Ga, edges with 4 Lu and 4 Ga, and corners with 6 Lu and 2 Ga. Through its 6 O, Ga shares faces with 2 Lu, edges with 4 Lu, and corners with 2 Lu and 6 Ga (Ga–O–Ga 142 to 144°).", "Another structure of this formula, one from the Materials Project in space group P6_3cm, lies 22 meV per atom below the crystal. That structure has a formation energy of −2.991 eV per atom and 11.8 Å³ per atom, and is listed with 30 atoms in its primitive cell. On its own mesh of k-points, that structure's gap is 3.3 eV in r²SCAN.", "No moments survive from a start with parallel spins.", "The band gap is direct, at Γ."]}, "run_times": {"relaxation_and_ground_state": ["The learned potential PET-MAD, first guess at the structure, which DFT may not use (20 atoms): 9 s on 4 vCPUs (AMD EPYC).", "r²SCAN single point, 2 runs (20 atoms): 21 s (54 k-points, spin-polarised) and 25 s (200 k-points) on 4 vCPUs (AMD EPYC).", "r²SCAN relaxation (20 atoms, 54 k-points, 5 steps): 8 s on 16 vCPUs (AMD EPYC).", "r²SCAN single point with band energies (20 atoms, 54 k-points, bands at 72 k-points): 11 s on 16 vCPUs (AMD EPYC).", "r²SCAN single point with band energies (20 atoms, 54 k-points, bands at 4 k-points): 10 s on 4 vCPUs (AMD EPYC).", "Together these used 9.4 vCPU-minutes."]}}